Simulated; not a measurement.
{"formula": "WPt12Al3", "space_group": "P4/mmm", "property": "Bader charges", "method": {"name": "r²SCAN, with Bader's analysis of the density", "program": "our DFT code", "known_error": "In our tests on over 100 crystals, our DFT code's and VASP's mean charges of an element differed by 0.01 e in the median, and by about 0.3 e at most, in perchlorates, where our DFT code's match a calculation with all the electrons."}, "notes": ["Sites are numbered by element in the order of the structure's list, and are given only where an element's atoms differ by 0.05 e or more.", "A Bader charge is not an oxidation state: in a salt it's usually smaller, and in an alloy it also counts how the atoms share the space.", "Our own script averages the atoms' charges, and gives any maximum of the density on a bond between two like atoms of a non-metal or metalloid to those atoms.", "Electrons between the atoms, as in an electride, count as an atom's unless the density has a maximum there.", "The values leave out spin–orbit coupling."], "caution": "The crystal's structure or ground state is in some doubt; see the notes after the results.", "values": {"mean_charges_e": {"W": 1.44, "Pt": -0.65, "Al": 2.12}, "charges_of_unlike_sites_e": {"Pt1": -0.41, "Pt2": -0.71, "Pt3": -0.76, "Pt4": -0.49, "Pt5": -0.8}, "mean_basin_volumes_Å3": {"W": 12.3, "Pt": 17.5, "Al": 5.4}}, "structure": {"cell": {"a": 3.906, "c": 15.633}, "sites": [["W", "1a", 0, 0, 0], ["Pt", "1c", 0.5, 0.5, 0], ["Pt", "1d", 0.5, 0.5, 0.5], ["Pt", "2h", 0.5, 0.5, 0.2495], ["Pt", "4i", 0, 0.5, 0.1234], ["Pt", "4i", 0, 0.5, 0.376], ["Al", "1b", 0, 0, 0.5], ["Al", "2g", 0, 0, 0.2603]], "relaxed_in": "r²SCAN", "starting_structure": "a calculated one from the Alexandria database"}, "ground_state": {"method": "r²SCAN", "program": "our DFT code", "energy_above_hull_meV_per_atom": 19, "magnetic_order": "antiferromagnetic", "kind_of_order_is_decided_in_this_method": false}, "notes_on_the_results": {"notes": ["The remaining notes are on the crystal's structure and ground state.", "The magnetic order is undecided, since the lowest states are too close to rank with confidence. Only some starts reach its moments, and DFT often gives such a metal moments that the real one lacks, so this one's may not be real."]}, "run_times": {"this_property": ["Our DFT code, r²SCAN single point with Bader charges (32 atoms, 576 k-points, spin-polarised): 7.9 min on 16 vCPUs (Intel Xeon)."]}}